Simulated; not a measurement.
{"formula": "LaPdZnSi2", "space_group": "I-4m2", "property": "relaxed structure and formation energy", "method": {"name": "r²SCAN", "program": "dft", "known_error": "On alloys and other crystals with few anions or none in our tests, it missed measured formation enthalpies by 0.05 eV per atom and volumes by 1.5% on average. Its competing phases and elements may have used one too. Put on one zero, their energies agreed within 0.13 meV per atom in nine of ten, but about one magnetic run in fifty ended in another state."}, "notes": ["A learned potential took the relaxation's first steps, and DFT finished it. No distortion of lower symmetry was looked for, except any that an order of spins or orbitals brings, so the crystal may be unstable against one.", "The hull is built from a list of measured and predicted phases of these elements, in the same method. Most of those were relaxed by a learned potential and then loosely by DFT, which in a few left the potential's cell as it was.", "In our tests the cohesive energies of 22 transition metals missed by 0.4 eV per atom on average, and a compound carries its elements' errors in proportion.", "The states at the Fermi level are averaged over about 0.1 eV.", "Our list of phases has no other structure of this formula, so none was compared."], "structure": {"cell": {"a": 4.205, "c": 10.301}, "sites": [["La", "2a", 0, 0, 0], ["Pd", "2c", 0, 0.5, 0.25], ["Zn", "2d", 0, 0.5, 0.75], ["Si", "4e", 0, 0, 0.383]], "relaxed_in": "r²SCAN", "before_relaxation": {"source": "a calculated one, made by putting other elements into a structure from the Materials Project or the Crystallography Open Database and relaxing it with the learned potential PET-OMat", "space_group": "I-4m2", "cell": {"a": 4.201, "c": 10.428}, "sites": [["La", "2a", 0, 0, 0], ["Pd", "2c", 0, 0.5, 0.25], ["Zn", "2d", 0, 0.5, 0.75], ["Si", "4e", 0, 0, 0.3838]]}}, "values": {"formation_energy_eV_per_atom": -0.796, "energy_above_hull_meV_per_atom": 0, "cohesive_energy_eV_per_atom": 4.56, "band_gap_eV": 0.0, "states_at_fermi_level_per_eV_per_atom": 0.24, "unenhanced_sommerfeld_coefficient_mJ_per_K2_per_mol_of_atoms": 0.57, "density_g_per_cm3": 6.69, "volume_Å3_per_atom": 18.22, "magnetic_order": "none", "dimensions_of_bonding": 3, "is_polar": false, "nearest_neighbours_Å": {"Si–Si": 2.41, "Pd–Si": 2.51, "Zn–Si": 2.51, "La–Si": 3.21}, "neighbours": {"La": "8 Si at 3.21 Å, 4 Pd at 3.32 Å and 4 Zn at 3.32 Å", "Pd": "4 Si at 2.51 Å, 4 Zn at 2.97 Å and 4 La at 3.32 Å", "Zn": "4 Si at 2.51 Å, 4 Pd at 2.97 Å and 4 La at 3.32 Å", "Si": "1 Si at 2.41 Å, 2 Pd at 2.51 Å, 2 Zn at 2.51 Å and 4 La at 3.21 Å"}, "lowest_mixture_of_other_formulas": [{"formula": "La2Pd3Si5", "space_group": "Ibam", "share_of_atoms": 0.579, "formation_energy_eV_per_atom": -0.872, "structure_is_by_analogy": true}, {"formula": "La2PdSi3", "space_group": "P6/mmm", "share_of_atoms": 0.158, "formation_energy_eV_per_atom": -0.984, "structure_is_by_analogy": true}, {"formula": "LaZn13", "space_group": "Fm-3c", "share_of_atoms": 0.147, "formation_energy_eV_per_atom": -0.249, "structure_is_from": "the Materials Project"}, {"formula": "La2Zn6Si3", "space_group": "P-62m", "share_of_atoms": 0.116, "formation_energy_eV_per_atom": -0.476, "structure_is_by_analogy": true}], "energy_above_that_mixture_meV_per_atom": -44}, "notes_on_the_results": {"notes": ["The formation energy is relative to double hcp La, fcc Pd (ferromagnetic in r²SCAN, unlike the real metal; the moments lower that metal by about 10 meV per Pd atom), hcp Zn and diamond Si.", "The relaxed crystal is itself among the listed phases, one from Alexandria.", "No lower state came from starting with parallel spins."]}, "run_times": {"relaxation_and_ground_state": ["The learned potential PET-MAD, first guess at the structure, which DFT may not use (5 atoms): 12 s on 4 vCPUs (AMD EPYC).", "r²SCAN single point, 5 runs (5 atoms): from 8 s (400 k-points, light settings) to 13 s (972 k-points) on 4 vCPUs (AMD EPYC), summing to 53 s.", "r²SCAN relaxation (5 atoms, 400 k-points, 5 steps): 16 s on 4 vCPUs (AMD EPYC).", "r²SCAN single point with band energies (5 atoms, 512 k-points, bands at 210 k-points): 23 s on 4 vCPUs (AMD EPYC).", "Together these used 6.9 vCPU-minutes."]}}